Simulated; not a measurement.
{"title": "HCl turning OH into H₂O, with H₂O as the proton's relay, on hydroxylated α-Al₂O₃(1-102), with 4.1 terminal OH and 4.1 bridging OH per nm²", "sort": "an anion's removal by an acid", "process": "chemical etching, by neutral molecules or atoms in a vacuum, with no ions, light or solvent", "equation": "*Al + *OH + HCl(g) + H₂O(g) → *Al–Cl + H₂O(g) + H₂O(g)", "notation": "A star marks an atom that is bound to the rest of the solid, a dot a dangling bond, and (g) one molecule or atom in the gas.", "surface": "hydroxylated α-Al₂O₃(1-102), with 4.1 terminal OH and 4.1 bridging OH per nm².", "molecules": ["HCl, hydrogen chloride", "H₂O, water"], "series": [{"series": "A molecule parts over two of the surface's atoms (the proton's relay: H₂O; the surface: hydroxylated α-Al₂O₃(1-102), with 4.1 terminal OH and 4.1 bridging OH per nm²; the atoms to which its halves are drawn: Al and OH)", "what_changes": "the etchant", "here": "HCl"}, {"series": "A molecule parts over two of the surface's atoms (the etchant: HCl; the surface: hydroxylated α-Al₂O₃(1-102), with 4.1 terminal OH and 4.1 bridging OH per nm²; the atoms to which its halves are drawn: Al and OH)", "what_changes": "the proton's relay", "here": "H₂O"}, {"series": "A molecule parts over two of the surface's atoms (the etchant: HCl; the proton's relay: H₂O; the atoms to which its halves are drawn: a cation and OH)", "what_changes": "the surface and its site", "here": "hydroxylated α-Al₂O₃(1-102), with 4.1 terminal OH and 4.1 bridging OH per nm²; Al and OH"}], "method": {"slab": "The slab was cut from the bulk crystal, with 3 layers of five planes, of which the lowest is held. Water was split on it, at places that were sought with the learned potential PET-MAD and ranked in r²SCAN+rVV10. Its back has the same ending, which is held too. For this record DFT relaxed all but the 65 held atoms of the slab's 180 (Al₆₀H₂₀O₁₀₀), in a periodic cell of 10.80 by 11.29 Å at 87° (1.22 nm²) that is 30 Å high. The cell's sides and the held atoms' places were set beforehand, with our DFT code, another plane-wave PAW code.", "dft": "Plane-wave PAW DFT in VASP 6.6.1, with a cutoff of 500 eV, the Γ point alone, Gaussian smearing of 0.01 eV and a dipole correction. Each gas is one molecule in a box, at the same cutoff. The PAW datasets are VASP's Al, Cl_h, H_GW and O_GW_new, whose projectors are applied in real space on slabs. Structures were converged on r²SCAN+rVV10's own forces, to 0.03 eV/Å unless a doubt says otherwise, by our optimiser, in which a learned potential only chooses the next point. Each energy is then a single point from a fresh start, with its total moment held at a whole number. Where a closed shell on a slab had orbitals that polarise easily, or a narrow gap, a start with opposed moments was tried too, and a triplet if that won, if the gap was narrow or, in r²SCAN+rVV10, if one atom had filled and empty levels close together. A molecule with a small gap was tried at other total moments. Other methods began from r²SCAN+rVV10's moments, and on a slab kept an open shell's total. The lowest state is given, and that search can miss a lower one. The values in HSE06-D3(BJ), rev-vdW-DF2 and RPBE are such single points on r²SCAN+rVV10's structures, and not those methods' own minima or saddles. RPBE has no dispersion term, so can put a state that dispersion binds, as it does a large adsorbed molecule, far too high. Short launches in RPBE start each run, seed its spins, and print the charges of r²SCAN+rVV10's orbitals, which they then hold still. Their energies and forces, of which VASP can warn, aren't used. HSE06's exact exchange is on VASP's coarser grid (PRECFOCK = Fast), which by an estimate puts about 1% of such cases off by 0.02 to 0.05 eV, or over 10% of a small value.", "search": "Paths were searched with the potential PET-MAD (PET-MAD-S 1.6, learned from r²SCAN without spin), with D3(BJ) added. From 9 choices of reacting atoms it relaxed 179 poses with the bonds half made, tried to climb from 26 of them to saddles, and drove the bonds from 16 other starts, and found 5 paths, repeats included. The choices were of these sorts: over two bonded atoms; over two atoms that aren't bonded. One of the lowest paths was then tried in DFT. A lower path, or another reaction altogether, may exist. Any barrier between the gas and the path's start wasn't searched for in DFT. Beside those counts, a second search from 40 new starts, with another learned potential, offered DFT one further path. The lowest product was also sought by a second search, from new starts.", "zero_point_terms": "They are harmonic, from the vibrations of 20 atoms at and around the reacting bonds, with all the others held. DFT's are from central differences of 0.03 Å, which soften the turning of an X–H, so that a free H₂'s or HF's reads up to about 200i cm⁻¹. "}, "known_errors": ["This sort of step hasn't been checked against measurements. Where 17 saddles from the same search were set against experiments, mostly for small molecules on silicon and metals, r²SCAN+rVV10's energy from the gas was off by 0.38 eV on average (70% of their mean size), and too low in 16. These checks, and any counts of repeated searches, are from calculations in our DFT code, another code. The quickest 26 of 28 steps that were searched afresh in both codes had the same sort of outcome, though in one a search found only a part of the path. Their r²SCAN+rVV10 barriers and other energies differed by a mean 0.018 eV (under 2%), and by at most 0.05 eV but for two reaction energies (0.13 and 0.28 eV), whose searches probably found different products. The other 2 weren't compared.", "In a random 44 steps with a whole barrier, a harder search from another seed moved that by a mean 0.04 eV (3%), and lowered no highest saddle by over 0.05 eV, but in two it found only a barrier 0.3 or 0.5 eV (5 or 48%) higher. Of eight with a partial or stray path, it lowered one by 1.05 eV (75% of those barriers' mean). Of 11 with no barrier, it gave a saddle in one. ", "Energies are electronic ones, extrapolated to no smearing, with no zero-point, thermal or entropy terms and no spin–orbit coupling. They hold for this slab and coverage, and the slab's size wasn't varied for this case."], "reacting_bonds": {"mechanism_searched": "The molecule's Cl goes to Al. Its H goes to OH, which leaves as H₂O. The proton goes by way of H₂O, which takes it and gives up one of its own.", "site_and_mechanism": "over two atoms that aren't bonded", "bonds_to_form": ["Al146–Cl181", "O183–H182", "O171–H184"], "bonds_to_break": ["Cl181–H182", "O183–H184"], "bonds_free_to_break_or_stay": ["O171–Al152"]}, "outcome": "No barrier was found along this path. DFT followed it downhill to the reacted state. It starts 0.53 eV below the reactants apart, with the gas's nearest atom 2.8 Å from one of the surface's. The gas can also stay whole, as the adsorbed complex, and the barrier from that is unknown. The step's largest rise is from the path's end to the products apart.", "values": [{"quantity": "barrier from the path's start to its end"}, {"quantity": "largest rise", "definition": "Each method's own largest rise from one state to a later one, between the reactants and the products, among the states that it calculated. In r²SCAN+rVV10 it's from the path's end to the products apart. In r²SCAN+rVV10 its surface after the step lies 0.33 eV above the lowest product found, so a better way to the gas may need up to that much less.", "eV": {"r²SCAN+rVV10": 2.32, "HSE06-D3(BJ)": 2.15, "rev-vdW-DF2": 2.04, "RPBE": 1.02}, "agreement": "The slab's 3 methods with dispersion span 0.28 eV, or 12% of r²SCAN+rVV10's value.", "zero_point_term_to_add_eV": {"r²SCAN+rVV10": -0.24}}, {"quantity": "adsorption energy", "definition": "The energy of the adsorbed complex less that of the reactants apart. It's negative where the gas binds, before it reacts. Only places near the reacting sites were searched.", "eV": {"r²SCAN+rVV10": -2.57, "HSE06-D3(BJ)": -2.46, "rev-vdW-DF2": -2.32, "RPBE": -1.31}, "agreement": "The slab's 3 methods with dispersion agree on the sign, and span 0.25 eV, or 10% of r²SCAN+rVV10's value. RPBE, without dispersion, has the same sign as r²SCAN+rVV10.", "zero_point_term_to_add_eV": {"r²SCAN+rVV10": 0.19}}, {"quantity": "reaction energy", "definition": "The energy of the products apart less that of the reactants apart. It's negative where the step releases energy. The surface after was relaxed from this path's end, and may not be in its lowest form.", "eV": {"r²SCAN+rVV10": -0.01, "HSE06-D3(BJ)": -0.12, "rev-vdW-DF2": 0.01, "RPBE": 0.07}, "agreement": "The slab's 3 methods with dispersion lie on both sides of zero, and span 0.13 eV.", "zero_point_term_to_add_eV": {"r²SCAN+rVV10": 0.05}}, {"quantity": "reaction energy to the lowest product found", "definition": "The same equation's energy, to the lowest product of a separate search over sites and conformers, which a learned potential proposed and DFT relaxed. No path to that product was calculated. This case's series take this value. Its route or site: over two bonded atoms. In it Al151 is bonded to O156, O162, O136, O144, O125 and Cl181; Cl181 is bonded to Al151.", "eV": {"r²SCAN+rVV10": -0.34, "HSE06-D3(BJ)": -0.46, "rev-vdW-DF2": -0.31, "RPBE": -0.28}, "agreement": "The slab's 3 methods with dispersion agree on the sign, and span 0.15 eV, or 44% of r²SCAN+rVV10's value. RPBE, without dispersion, has the same sign as r²SCAN+rVV10."}, {"quantity": "reaction energy before anything leaves", "definition": "The energy of the path's end less that of the reactants apart.", "eV": {"r²SCAN+rVV10": -2.33, "HSE06-D3(BJ)": -2.27, "rev-vdW-DF2": -2.03, "RPBE": -0.94}, "agreement": "The slab's 3 methods with dispersion agree on the sign, and span 0.30 eV, or 13% of r²SCAN+rVV10's value. RPBE, without dispersion, has the same sign as r²SCAN+rVV10.", "zero_point_term_to_add_eV": {"r²SCAN+rVV10": 0.29}}, {"quantity": "desorption energy of what leaves", "definition": "The energy of the products apart less that of the path's end. It includes the surface's relaxation afterwards, and no barrier to it was searched for. In r²SCAN+rVV10 its surface after the step lies 0.33 eV above the lowest product found, so a better way to the gas may need up to that much less.", "eV": {"r²SCAN+rVV10": 2.32, "HSE06-D3(BJ)": 2.15, "rev-vdW-DF2": 2.04, "RPBE": 1.02}, "agreement": "The slab's 3 methods with dispersion agree on the sign, and span 0.28 eV, or 12% of r²SCAN+rVV10's value. RPBE, without dispersion, has the same sign as r²SCAN+rVV10.", "zero_point_term_to_add_eV": {"r²SCAN+rVV10": -0.24}}], "notes": ["DFT's first path had no barrier, and ended on the surface, before anything left, at -2.33 eV from the reactants apart in r²SCAN+rVV10. It then tried the proposed paths whose products the potential put lower. That gave a path whose saddles and end reach -1.92 eV, and whose reaction energy, with any further reactions, is -0.34 eV. It was less sound or not clearly better, so this record gives the first. The first's reaction energy, with any further reactions, is -0.01 eV."], "states": {"about": "All of these are r²SCAN+rVV10's, unless a key names another method. An atom's number is its place in the cell, and a bonded neighbour is any atom within about 1.3 times the sum of the covalent radii, which at a saddle can be a mere contact. Energies count from the surface before the step, with any arriving gas far away. Stiff vibrations are the harmonic ones above 1300 cm⁻¹, of the atoms around the reacting bonds alone. A slab's gap and edges are those of the whole thin slab at its k-points, surface states and underside included, so they aren't the material's own. Where a molecule has no bound empty level, its LUMO is a state of its box. The dipole is the whole cell's, and is positive where its positive end is on top. Bader's charges are from VASP's smooth valence density, in basins that critic2 found, and in tests lay up to 0.23 e from those of our DFT code (about 6% of Si's, and 10% of H's). ", "in_order": [{"state": "the surface before the step", "is": "a minimum", "lengths_Å": {"O171–Al152": 1.79}, "stiff_vibrations_per_cm": [2853, 2860, 3855], "bonded_neighbours_Å": {"Al146": "O156 1.77, O138 1.83, O116 1.85, O161 1.93, O143 1.93", "Al152": "O171 1.79, O159 1.86, O164 1.90, O143 1.96, O137 1.98, O123 2.12", "O171": "H176 0.96, Al152 1.79"}, "bader_charges_e": {"Al146": 2.49, "Al152": 2.52, "O171": -1.43}, "gap_eV": {"r²SCAN+rVV10": 5.19, "HSE06-D3(BJ)": 6.15}, "band_edges_from_the_vacuum_eV": {"r²SCAN+rVV10": {"highest_filled": -6.54, "lowest_empty": -1.35}, "HSE06-D3(BJ)": {"highest_filled": -7.38, "lowest_empty": -1.23}}, "dipole_e_Å": 0.0}, {"state": "the first arriving gas", "is": "a molecule of HCl", "lengths_Å": {"Cl181–H182": 1.28}, "stiff_vibrations_per_cm": [2979], "bonded_neighbours_Å": {"Cl181": "H182 1.28", "H182": "Cl181 1.28"}, "bader_charges_e": {"Cl181": -0.3, "H182": 0.3}, "homo_lumo_gap_eV": {"r²SCAN+rVV10": 7.79, "HSE06-D3(BJ)": 8.3}}, {"state": "the second arriving gas", "is": "a molecule of H₂O", "lengths_Å": {"O183–H184": 0.96}, "stiff_vibrations_per_cm": [1629, 3778, 3882], "bonded_neighbours_Å": {"O183": "H184 0.96, H185 0.96", "H184": "O183 0.96"}, "bader_charges_e": {"O183": -1.25, "H184": 0.62}, "homo_lumo_gap_eV": {"r²SCAN+rVV10": 7.19, "HSE06-D3(BJ)": 7.95}}, {"state": "the adsorbed complex", "is": "a minimum off the path, the lowest that was found with the gas whole, which may lie at another site", "energy_eV": -2.57, "lengths_Å": {"O183–H182": 1.92, "Cl181–H182": 1.31, "O183–H184": 1.01, "O183–Al148": 1.9, "H185–O174": 1.61}, "stiff_vibrations_per_cm": [1549, 2589, 2762, 2824, 2959, 3293, 3805], "bonded_neighbours_Å": {"Al148": "O159 1.79, O139 1.87, O183 1.90, O117 1.96, O162 1.97, O142 2.00", "O174": "H179 0.96, Al153 1.83", "Cl181": "H182 1.31", "H182": "Cl181 1.31", "O183": "H184 1.01, H185 1.02, Al148 1.90", "H184": "O183 1.01", "H185": "O183 1.02"}, "bader_charges_e": {"Al148": 2.51, "O174": -1.4, "Cl181": -0.4, "H182": 0.38, "O183": -1.45, "H184": 0.71, "H185": 0.69, "sum over the atoms from the gas": -0.06}, "gap_eV": {"r²SCAN+rVV10": 5.14, "HSE06-D3(BJ)": 6.11}, "dipole_e_Å": -0.02, "other_bonds_since_the_reactants": "Al148–O183 formed"}, {"state": "the path's start", "is": "no minimum, but the point from which DFT's free relaxation began, as the potential's search placed it", "energy_eV": -0.53, "lengths_Å": {"Al146–Cl181": 5.42, "O183–H182": 1.7, "O171–H184": 2.86, "Cl181–H182": 1.32, "O183–H184": 0.97, "O171–Al152": 1.81}}, {"state": "the path's end", "is": "a minimum", "energy_eV": -2.33, "lengths_Å": {"Al146–Cl181": 2.27, "O183–H182": 1.0, "O171–H184": 1.05, "Cl181–H182": 2.86, "O183–H184": 1.5, "O171–Al152": 1.9}, "stiff_vibrations_per_cm": [1662, 1692, 2364, 2643, 3109, 3682, 3721, 3734], "bonded_neighbours_Å": {"Al146": "O156 1.77, O138 1.88, O161 1.97, O143 2.06, O116 2.06, Cl181 2.27", "Al152": "O159 1.86, O143 1.90, O164 1.90, O171 1.90, O137 1.94, O123 1.96", "O171": "H176 0.97, H184 1.05, Al152 1.90", "Cl181": "Al146 2.27", "H182": "O183 1.00", "O183": "H185 0.97, H182 1.00", "H184": "O171 1.05"}, "bader_charges_e": {"Al146": 2.5, "Al152": 2.52, "O171": -1.41, "Cl181": -0.81, "H182": 0.66, "O183": -1.3, "H184": 0.68}, "gap_eV": {"r²SCAN+rVV10": 4.98, "HSE06-D3(BJ)": 5.9}, "dipole_e_Å": -0.15}, {"state": "the surface after the step", "is": "a minimum", "lengths_Å": {"Al146–Cl181": 2.24}, "stiff_vibrations_per_cm": [2716, 3673], "bonded_neighbours_Å": {"Al146": "O156 1.78, O138 1.87, O161 1.98, O143 2.06, O116 2.08, Cl181 2.24", "Al152": "O159 1.84, O143 1.85, O123 1.85, O164 1.85, O137 1.92", "Cl181": "Al146 2.24"}, "bader_charges_e": {"Al146": 2.5, "Al152": 2.5, "Cl181": -0.82}, "gap_eV": {"r²SCAN+rVV10": 4.94, "HSE06-D3(BJ)": 5.85}, "band_edges_from_the_vacuum_eV": {"r²SCAN+rVV10": {"highest_filled": -6.81, "lowest_empty": -1.87}, "HSE06-D3(BJ)": {"highest_filled": -7.55, "lowest_empty": -1.7}}, "dipole_e_Å": -0.36}, {"state": "the first leaving gas", "is": "a molecule of H₂O", "lengths_Å": {"O171–H184": 0.96}, "stiff_vibrations_per_cm": [1629, 3780, 3883], "bonded_neighbours_Å": {"O171": "H176 0.96, H184 0.96", "H184": "O171 0.96"}, "bader_charges_e": {"O171": -1.22, "H184": 0.6}, "homo_lumo_gap_eV": {"r²SCAN+rVV10": 7.2, "HSE06-D3(BJ)": 7.95}}, {"state": "the second leaving gas", "is": "a molecule of H₂O", "lengths_Å": {"O183–H182": 0.96}, "stiff_vibrations_per_cm": [1633, 3778, 3882], "bonded_neighbours_Å": {"H182": "O183 0.96", "O183": "H182 0.96, H185 0.96"}, "bader_charges_e": {"H182": 0.62, "O183": -1.22}, "homo_lumo_gap_eV": {"r²SCAN+rVV10": 7.19, "HSE06-D3(BJ)": 7.95}}]}, "structures": {"about": "Positions in Å of the reacting groups and the atoms that hold them, with the vacuum along +z. The minima and saddles are r²SCAN+rVV10's. The slab is periodic in its plane, so two bonded atoms may be printed a cell apart.", "the path's start": "O116 7.18 9.92 15.01; O123 9.38 5.89 15.02; O137 7.12 6.31 16.13; O138 9.55 10.82 16.13; O143 8.80 8.34 16.19; Al146 7.99 10.03 16.67; Al152 8.89 6.55 16.98; O156 7.06 11.46 17.12; O159 8.82 4.69 17.12; O161 6.59 8.80 17.22; O164 10.78 6.55 17.21; O171 8.20 7.13 18.55; H176 7.93 6.38 19.09; Cl181 9.21 11.24 21.80; H182 9.03 9.95 22.03; O183 8.79 8.27 22.14; H184 8.56 7.98 21.25; H185 8.05 8.02 22.71", "the path's end": "O116 7.22 9.91 15.06; O123 9.38 5.89 15.02; O137 7.13 6.32 16.19; O138 9.55 10.81 16.17; O143 8.81 8.30 16.25; Al146 8.01 10.07 16.96; Al152 8.95 6.50 16.84; O156 6.99 11.51 17.09; O159 8.83 4.67 17.10; O161 6.52 8.80 17.20; O164 10.82 6.52 17.16; O171 8.53 6.83 18.66; H176 8.46 5.95 19.06; Cl181 8.37 9.98 19.20; H182 10.79 8.53 18.70; O183 10.59 8.02 19.54; H184 9.33 7.33 19.11; H185 10.21 8.71 20.10"}, "run_times": ["search for the step's paths with the learned potential PET-MAD and D3(BJ) (185 atoms): 8,294 s on 16 vCPUs (AMD EPYC).", "starts for a second search with the learned potential PET-MAD and D3(BJ) (185 atoms): 639 s on 8 vCPUs (AMD EPYC).", "searches for saddles and their ends with a learned potential, and not DFT (185 atoms): 298 s on one shared H100.", "single points on a second search's paths with the learned potential PET-MAD and D3(BJ) (185 atoms): 209 s on 4 vCPUs (Intel Xeon).", "r²SCAN+rVV10 relaxation in VASP, with the learned potential PET-MAD choosing the steps, 24 runs (179 to 185 atoms): 329 to 2,674 s each on 32 vCPUs (AMD EPYC, Intel Xeon).", "r²SCAN+rVV10 single point in VASP, after a rough start in RPBE, 29 runs (179 to 185 atoms): 259 to 556 s each on 32 vCPUs (AMD EPYC, Intel Xeon).", "r²SCAN+rVV10 relaxation of a molecule in VASP, with the learned potential PET-MAD choosing the steps, 6 runs (2 to 3 atoms): 57 to 154 s each on 8 vCPUs (AMD EPYC, Intel Xeon).", "r²SCAN+rVV10 single point of a molecule in VASP, after a rough start in RPBE, 6 runs (2 to 3 atoms): 75 to 135 s each on 8 vCPUs (AMD EPYC, Intel Xeon).", "r²SCAN+rVV10 search for saddles and their ends in VASP, with the learned potential PET-MAD choosing the steps, 2 runs (185 atoms): 3,189 to 3,616 s each on 32 vCPUs (AMD EPYC, Intel Xeon).", "search for the lowest product with the learned potential PET-MAD and D3(BJ), 2 runs (182 to 185 atoms): 368 to 553 s each on 16 vCPUs (AMD EPYC, Intel Xeon).", "first guesses at the step's saddles with the learned potential PET-MAD and D3(BJ) (182 atoms): 781 s on 16 vCPUs (AMD EPYC).", "relaxations with a learned potential, and not DFT (179 atoms): 28 s on one shared H100.", "checks of the proposed structures with the learned potential PET-MAD and D3(BJ) (182 atoms): 85 s on 8 vCPUs (AMD EPYC).", "relaxations with the learned potential PET-MAD and D3(BJ) (179 atoms): 141 s on 8 vCPUs (AMD EPYC).", "rev-vdW-DF2 single point in VASP, after a rough start in RPBE, 11 runs (179 to 185 atoms): 229 to 811 s each on 16 vCPUs (AMD EPYC, Intel Xeon).", "RPBE single point in VASP, after a rough start in RPBE, 11 runs (179 to 185 atoms): 190 to 421 s each on 16 vCPUs (AMD EPYC, Intel Xeon).", "HSE06-D3(BJ) single point in VASP, after a rough start in RPBE, 11 runs (179 to 185 atoms): 509 to 1,349 s each on 32 vCPUs (AMD EPYC, Intel Xeon).", "rev-vdW-DF2 single point of a molecule in VASP, after a rough start in RPBE, 6 runs (2 to 3 atoms): 27 to 48 s each on 8 vCPUs (AMD EPYC, Intel Xeon).", "RPBE single point of a molecule in VASP, after a rough start in RPBE, 6 runs (2 to 3 atoms): 16 to 26 s each on 8 vCPUs (AMD EPYC, Intel Xeon).", "HSE06-D3(BJ) single point of a molecule in VASP, after a rough start in RPBE, 6 runs (2 to 3 atoms): 22 to 37 s each on 8 vCPUs (AMD EPYC, Intel Xeon).", "r²SCAN+rVV10 force constants by finite differences in VASP, 10 runs (179 to 185 atoms): 5,059 to 16,226 s each on 32 vCPUs (AMD EPYC, Intel Xeon).", "r²SCAN+rVV10 force constants by finite differences in VASP, 6 runs (2 to 3 atoms): 306 to 425 s each on 8 vCPUs (AMD EPYC, Intel Xeon)."]}